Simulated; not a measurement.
{"formula": "C2HCuN4O2", "space_group": "P2_12_12_1", "property": "band gap", "method": {"name": "HSE06, without phonons or spin–orbit coupling, but for the values that name the coupling", "program": "dft", "known_error": "In our tests on 80 compounds of Cu or Ag, HSE06 missed the measured gap by 0.35 eV on average, and was usually too narrow."}, "notes": ["HSE06's band edges were sought on its k-mesh, at points where the ground state's bands lie at or near their edges, and where its own levels pointed to a narrower gap. So a place that symmetry doesn't fix is usually taken from those bands, and is only rough.", "Coordinates of k are in the reciprocal axes of the conventional cell."], "caution": "The crystal's structure or ground state is in some doubt; see the notes after the results.", "values": {"band_gap_eV": 1.92, "gap_type": "indirect", "valence_top_at": "near k = (0, 0.27, 0)", "conduction_bottom_at": "near k = (0.37, 0, 0)", "least_direct_gap_eV": 2.01, "least_direct_gap_at": "Γ", "band_gap_with_spin_orbit_eV": 1.89}, "structure": {"cell": {"a": 4.809, "b": 9.229, "c": 10.337}, "sites": [["Cu", "4a", 0.1647, 0.1456, 0.4148], ["C", "4a", 0.0488, 0.3941, 0.2431], ["C", "4a", 0.2192, 1.0009, 0.6661], ["O", "4a", 0.0461, 0.3109, 0.7733], ["O", "4a", 0.1356, 0.4173, 0.9581], ["N", "4a", 0.0003, 0.4042, 0.8572], ["N", "4a", -0.0126, 0.8286, 0.1423], ["N", "4a", 0.1308, 0.0022, 0.2757], ["N", "4a", 0.2004, 0.8968, 0.0826], ["H", "4a", 0.205, 0.3615, 0.1744]], "relaxed_in": "r²SCAN+rVV10", "starting_structure": "a measured one from the Crystallography Open Database"}, "ground_state": {"method": "r²SCAN+rVV10", "program": "dft", "energy_above_hull_meV_per_atom": 504, "band_gap_eV": 0.95, "magnetic_order": "none"}, "notes_on_the_results": {"notes": ["The gap with spin–orbit coupling is HSE06's, less the 0.03 eV that the coupling takes from the gap in r²SCAN on this structure.", "The remaining notes are on the crystal's structure and ground state.", "Its volume ends 5% smaller than in the measured structure from which it began."]}, "run_times": {"this_property": ["HSE06 single point with band energies (40 atoms, 32 k-points, bands at 2 k-points): 44 s on 32 vCPUs (AMD EPYC).", "r²SCAN single point (40 atoms, 24 k-points): 25 s on 4 vCPUs (AMD EPYC).", "r²SCAN single point (40 atoms, 84 k-points): 16 s on 16 vCPUs (AMD EPYC).", "r²SCAN single point with band energies, 2 runs (40 atoms, 60 k-points): 23 s (bands at 20 k-points) and 44 s (bands at 92 k-points) on 16 vCPUs (AMD EPYC).", "r²SCAN+SOC single point with band energies (40 atoms, 32 k-points, with a search for the band edges over many further k-points): 2.9 min on 16 vCPUs (AMD EPYC).", "Together these used 93 vCPU-minutes.", "Of these, the runs added for a study of the band edges with spin–orbit coupling (methods run: r²SCAN, r²SCAN+SOC) used 69 vCPU-minutes.", "A calculation may also rest on runs that weren't added for it."]}}